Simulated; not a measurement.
{"series": "H replaced by Cl (1 for each (1×1) cell), on H-ended (110) faces of the class: group IV", "what_changes": "the material, and with it the slab's cell and thickness", "about": "These values are gathered from the members' own records, and the series may have further members that aren't given here. A pair of members is compared in the methods that have both. The methods disagree on it if two put it in opposite orders, each by more than any stated margin, and it's otherwise too close to tell if one is within that margin. Signs are counted likewise. A percentage is null where the mean size is within the margin. Agreement between methods doesn't show that they're right.", "quantities": [{"quantity": "the mean energy of H(surface) + HCl(g) → Cl(surface) + H₂(g), in eV", "methods_and_checks": ["r²SCAN+rVV10, on the lowest structures that a search on learned potentials and DFT's relaxations found. A mean or a change counts from the starting surface. RPBE, rev-vdW-DF2 and HSE06 are single points on the r²SCAN+rVV10 structures and lattice, and of those only rev-vdW-DF2 has dispersion. The cell keeps the untreated lattice, so a modified layer can be strained. Energies have no zero-point, thermal or spin–orbit terms, and none is a barrier. Against measurements, r²SCAN+rVV10 overbound atoms on metals by a mean 12% of their bonds (28% for halogens), where RPBE erred by 5%, and its shifts of levels were off by 38%. Both missed our marks. No binding energy was checked on a semiconductor."], "members": [{"member": "Ge(110), with one H on each top Ge atom, at 4.4 per nm²", "note": "The added atoms lie on the surface, and break none of its back bonds.", "r²SCAN+rVV10": -0.69, "RPBE": -0.41, "rev-vdW-DF2": -0.71, "HSE06": -0.45}, {"member": "Si(110), with one H on each top Si atom, at 4.8 per nm²", "note": "The added atoms lie on the surface, and break none of its back bonds.", "r²SCAN+rVV10": -0.81, "RPBE": -0.5, "rev-vdW-DF2": -0.8, "HSE06": -0.57}], "agreement": {"margin": 0.03, "all methods": {"on_each_member's_sign": {"agree": 2, "disagree": 0}, "on_each_pair's_order": {"agree": 1, "disagree": 0}}, "RPBE against r²SCAN+rVV10": {"on_each_member's_sign": {"agree": 2, "disagree": 0}, "on_each_pair's_order": {"agree": 1, "disagree": 0}, "mean_difference": 0.295, "mean_absolute_difference_as_percent_of_the_mean_size": 39.3, "mean_absolute_difference_in_changes_between_members_as_percent_of_their_mean_size": 25.0}, "rev-vdW-DF2 against r²SCAN+rVV10": {"on_each_member's_sign": {"agree": 2, "disagree": 0}, "on_each_pair's_order": {"agree": 1, "disagree": 0}, "mean_difference": -0.005, "mean_absolute_difference_as_percent_of_the_mean_size": 2.0, "mean_absolute_difference_in_changes_between_members_as_percent_of_their_mean_size": 25.0}, "HSE06 against r²SCAN+rVV10": {"on_each_member's_sign": {"agree": 2, "disagree": 0}, "on_each_pair's_order": {"agree": 1, "disagree": 0}, "mean_difference": 0.24, "mean_absolute_difference_as_percent_of_the_mean_size": 32.0, "mean_absolute_difference_in_changes_between_members_as_percent_of_their_mean_size": 0.0}}}, {"quantity": "the rise of the vacuum level over the slab's inside, in eV", "methods_and_checks": ["r²SCAN+rVV10, on the lowest structures that a search on learned potentials and DFT's relaxations found. A mean or a change counts from the starting surface. RPBE, rev-vdW-DF2 and HSE06 are single points on the r²SCAN+rVV10 structures and lattice, and of those only rev-vdW-DF2 has dispersion. The cell keeps the untreated lattice, so a modified layer can be strained. Energies have no zero-point, thermal or spin–orbit terms, and none is a barrier. Against measurements, r²SCAN+rVV10 overbound atoms on metals by a mean 12% of their bonds (28% for halogens), where RPBE erred by 5%, and its shifts of levels were off by 38%. Both missed our marks. No binding energy was checked on a semiconductor."], "members": [{"member": "Ge(110), with one H on each top Ge atom, at 4.4 per nm²", "r²SCAN+rVV10": 1.16, "RPBE": 1.1, "rev-vdW-DF2": 1.11, "HSE06": 1.2}, {"member": "Si(110), with one H on each top Si atom, at 4.8 per nm²", "r²SCAN+rVV10": 0.81, "RPBE": 0.77, "rev-vdW-DF2": 0.78, "HSE06": 0.86}], "agreement": {"margin": 0.03, "all methods": {"on_each_member's_sign": {"agree": 2, "disagree": 0}, "on_each_pair's_order": {"agree": 1, "disagree": 0}}, "RPBE against r²SCAN+rVV10": {"on_each_member's_sign": {"agree": 2, "disagree": 0}, "on_each_pair's_order": {"agree": 1, "disagree": 0}, "mean_difference": -0.05, "mean_absolute_difference_as_percent_of_the_mean_size": 5.1, "mean_absolute_difference_in_changes_between_members_as_percent_of_their_mean_size": 5.7}, "rev-vdW-DF2 against r²SCAN+rVV10": {"on_each_member's_sign": {"agree": 2, "disagree": 0}, "on_each_pair's_order": {"agree": 1, "disagree": 0}, "mean_difference": -0.04, "mean_absolute_difference_as_percent_of_the_mean_size": 4.1, "mean_absolute_difference_in_changes_between_members_as_percent_of_their_mean_size": 5.7}, "HSE06 against r²SCAN+rVV10": {"on_each_member's_sign": {"agree": 2, "disagree": 0}, "on_each_pair's_order": {"agree": 1, "disagree": 0}, "mean_difference": 0.045, "mean_absolute_difference_as_percent_of_the_mean_size": 4.6, "mean_absolute_difference_in_changes_between_members_as_percent_of_their_mean_size": 2.9}}}]}